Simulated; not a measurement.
{"series": "A metal's adatom takes a ligand from the terrace and desorbs (the metal and its face: Au on Au(111); the element that it takes: Cl; the atoms of that element that it already has: 2; its other ligands, which are O atoms: 0)", "what_changes": "the atoms of that element on the cell's terrace", "about": "These values are gathered from the members' own records, and the series may have further members that aren't given here. A pair of members is compared in the methods that have both. The methods disagree on it if two put it in opposite orders, each by more than any stated margin, and it's otherwise too close to tell if one is within that margin. Signs are counted likewise. A percentage is null where the mean size is within the margin. Agreement between methods doesn't show that they're right.", "quantities": [{"quantity": "the barrier to the ligand's uptake, from the lowest earlier minimum, in eV"}, {"quantity": "the reaction energy of the ligand's uptake, to the lowest adsorbed product found, in eV", "methods_and_checks": ["Plane-wave PAW DFT on slabs in the DFT code, with no zero-point terms. A learned potential proposed the structures, r²SCAN+rVV10 converged them, and any other method is a single point on those. This sort of step hasn't been checked against measurements. In a related check of 14 measured bonds of H, O, Cl and I atoms to metals, r²SCAN+rVV10 overbound by a mean 12% (28% in the four with a halogen), where RPBE erred by 5%. RPBE has no dispersion term, so can put a state that dispersion binds, as it does a large adsorbed molecule, far too high. The methods' agreement is therefore also counted without it."]}, {"quantity": "the desorption energy of the lowest adsorbed product found, in eV", "methods_and_checks": ["Plane-wave PAW DFT on slabs in the DFT code, with no zero-point terms. A learned potential proposed the structures, r²SCAN+rVV10 converged them, and any other method is a single point on those. This sort of step hasn't been checked against measurements. In a related check of 14 measured bonds of H, O, Cl and I atoms to metals, r²SCAN+rVV10 overbound by a mean 12% (28% in the four with a halogen), where RPBE erred by 5%. RPBE has no dispersion term, so can put a state that dispersion binds, as it does a large adsorbed molecule, far too high. The methods' agreement is therefore also counted without it."], "agreement": {"margin": 0.03, "all methods but RPBE": {"on_each_pair's_order": {"agree": 3, "disagree": 0}}, "all methods": {"on_each_pair's_order": {"agree": 2, "disagree": 0, "too_close_to_tell": 1}}, "rev-vdW-DF2 against r²SCAN+rVV10": {"on_each_pair's_order": {"agree": 3, "disagree": 0}, "mean_difference": -0.56, "mean_absolute_difference_as_percent_of_the_mean_size": 17.2}, "RPBE against r²SCAN+rVV10": {"on_each_pair's_order": {"agree": 2, "disagree": 0, "too_close_to_tell": 1}, "mean_difference": -2.22, "mean_absolute_difference_as_percent_of_the_mean_size": 68.2}}}, {"quantity": "the reaction energy, to the product in the gas, in eV", "methods_and_checks": ["Plane-wave PAW DFT on slabs in the DFT code, with no zero-point terms. A learned potential proposed the structures, r²SCAN+rVV10 converged them, and any other method is a single point on those. This sort of step hasn't been checked against measurements. In a related check of 14 measured bonds of H, O, Cl and I atoms to metals, r²SCAN+rVV10 overbound by a mean 12% (28% in the four with a halogen), where RPBE erred by 5%. RPBE has no dispersion term, so can put a state that dispersion binds, as it does a large adsorbed molecule, far too high. The methods' agreement is therefore also counted without it."], "agreement": {"margin": 0.03, "all methods but RPBE": {"on_each_pair's_order": {"agree": 3, "disagree": 0}}, "all methods": {"on_each_pair's_order": {"agree": 3, "disagree": 0}}, "rev-vdW-DF2 against r²SCAN+rVV10": {"on_each_pair's_order": {"agree": 3, "disagree": 0}, "mean_difference": -0.613, "mean_absolute_difference_as_percent_of_the_mean_size": 15.9}, "RPBE against r²SCAN+rVV10": {"on_each_pair's_order": {"agree": 3, "disagree": 0}, "mean_difference": -2.33, "mean_absolute_difference_as_percent_of_the_mean_size": 60.3}}}]}